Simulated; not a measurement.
{"formula": "YB2C", "space_group": "P4_2/mbc", "property": "orbital make-up of the electronic states", "method": {"name": "r²SCAN, with Löwdin's projections of the states", "program": "our DFT code", "known_error": "In our tests on 61 crystals, our DFT code and VASP agreed within 0.05 eV on a centre and 1 point on a share nine times in ten, but another choice of orbitals often changes a share by 10 to 60% of itself, and typically moves a centre by 0.1 eV, or by 0.3 for an early metal's d and 0.7 for a metal's p."}, "notes": ["Our DFT code projects the states on free atoms' orbitals, made orthogonal by Löwdin's method, and our own script averages over energy, so counts and shares are approximate.", "A shell's centre is the mean energy of the middle 80% of its filled states, over all its element's atoms, and its marks are the means around their 10% and 90% points. Its count includes its share of the bonds, so a formally empty shell has one too.", "Energies are from the Fermi level, and states are counted down to −17 eV. A shell may have gaps between its marks, so its centre is a mean and needn't be a level. Weight in a distant band can pull a mark far out, and the centre too.", "Densities of states are of both spins, and are converged to about 5%, except beside narrow peaks and in dips. Those at the Fermi level are averaged over about 0.1 eV, so beside a steep edge they take in its tail.", "The rest of the states lies in shells that aren't named, such as most elements' outer s, or in no orbital, as between the atoms. Most metals' empty p shells aren't projected on, so their neighbours' counts and shares take in part of that weight.", "The d shell of Y is wide enough to take in part of the neighbours' states, so its weight in the filled states and at the Fermi level can be too high."], "structure": {"cell": {"a": 6.789, "c": 7.483}, "sites": [["Y", "8g", 0.1908, 0.6908, 0.25], ["B", "8h", 0.0344, 0.1514, 0], ["B", "8h", 0.0948, 0.4025, 0], ["C", "8h", 0.1772, 0.9593, 0]], "relaxed_in": "r²SCAN", "starting_structure": "a calculated one from the Materials Project"}, "values": {"filled_shells": {"Y 4d": {"electrons_per_atom": 1.9, "centre_eV": -3.82, "lower_mark_eV": -10.8, "upper_mark_eV": -0.6}, "B 2p": {"electrons_per_atom": 2.4, "centre_eV": -4.92, "lower_mark_eV": null, "upper_mark_eV": -1.4}, "C 2p": {"electrons_per_atom": 3.3, "centre_eV": -5.01, "lower_mark_eV": -9.6, "upper_mark_eV": -1.6}}, "states_at_the_fermi_level_per_eV_per_atom": 0.12, "mean_states_per_eV_per_atom_in_ranges_from_the_fermi_level": {"−1.5 to 0 eV": 0.22, "−0.3 to 0 eV": 0.17, "0 to 0.3 eV": 0.14, "0 to 1.5 eV": 0.19}, "shares_at_the_fermi_level_percent": {"Y 4d": 50, "B 2p": 29, "C 2p": 15, "the rest": 6}, "states_at_the_fermi_level_per_eV_per_atom_of_its_element": {"Y 4d": 0.24, "B 2p": 0.069, "C 2p": 0.071}}, "ground_state": {"method": "r²SCAN", "program": "our DFT code", "energy_above_hull_meV_per_atom": 0, "magnetic_order": "none"}, "notes_on_the_results": {"notes": ["Part of B 2p lies far down, among the s bands, which pull its lower mark down to −11.3 eV, so that isn't given as a value.", "Within 1.5 eV of the Fermi level the density of states, per eV and atom and averaged over about 0.1 eV, is highest (0.32) at −0.95 eV. Within 1.5 eV of the Fermi level it is lowest (0.10) at +0.05 eV."]}, "run_times": {"this_property": ["Our DFT code, r²SCAN single point with density of states (32 atoms, 180 k-points, 900-point k-mesh for the density of states): 38 s on 16 vCPUs (AMD EPYC)."]}}